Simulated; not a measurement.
{"formula": "SrPdSb2", "space_group": "Cmcm", "property": "surface energy and work function", "of": {"face": "(1 3 1)", "termination": "Pd, with Sb at 0.49 Å beneath it as cut"}, "method": {"name": "r²SCAN+rVV10 on a slab", "program": "dft", "known_error": "In our r²SCAN tests, work functions were 0.2 eV too low on average and up to 0.7 (37 faces of 16 crystals), and five elements' mean surface energies within 21% of measurement; compounds' are untested."}, "notes": ["The surface stress is rough: in our test on one face of a metal, it went from 0.8 to 1.9 N/m with the mesh and the thickness.", "The cut breaks 14.0 Sr–Sb (3.46 to 3.69 Å), 5.6 Pd–Sb (2.68 to 2.75 Å), 5.6 Sr–Pd (3.68 Å) and 1.4 Sb–Sb (2.88 Å) bonds per nm², for the two new faces together.", "The slab is bare and stoichiometric. A learned potential (PET-OMat) chose its cut and starting positions, from which r²SCAN+rVV10 relaxed it. A reconstruction may have been missed, and no other thickness was tried.", "The values leave out spin–orbit coupling."], "structure": {"cell": {"a": 4.649, "b": 18.367, "c": 4.981}, "sites": [["Sr", "4c", 0, 0.1063, 0.25], ["Pd", "4c", 0, 0.3179, 0.25], ["Sb", "4c", 0, 0.4608, 0.25], ["Sb", "4c", 0, 0.7456, 0.25]], "relaxed_in": "r²SCAN+rVV10", "starting_structure": "a calculated one from the Alexandria database", "slab": {"atoms": 32, "thickness_A": 11.9, "surface_cell": {"a": 6.81, "b": 10.7, "gamma": 101.1}}}, "values": {"surface_energy_J_per_m2": 0.65, "work_function_eV": 4.03, "tensile_surface_stress_averaged_over_directions_N_per_m": 1.1, "outer_atoms_move_out_from_slab_middle_A": {"Pd": -0.69}}, "ground_state": {"method": "r²SCAN+rVV10", "program": "dft", "energy_above_hull_meV_per_atom": 18, "magnetic_order": "none"}, "run_times": {"this_property": ["The learned potential PET-OMat, first guess at the structure, which DFT may not use (8 atoms): 11 s on 4 vCPUs (Intel Xeon).", "The learned potential PET-OMat, screening and relaxations of candidate slabs, 3 runs (at most 112 atoms): from 31 s (1 face) to 3.6 min (14 faces) on 16 vCPUs (Intel Xeon), summing to 4.7 min.", "r²SCAN+rVV10 relaxation in a fixed cell, 3 runs (cell with vacuum, 6 steps): from 77 s (32 atoms, 24 k-points) to 1.8 min (24 atoms, 32 k-points) on 16 vCPUs, summing to 4.6 min.", "r²SCAN+rVV10 single point, 6 runs: from 20 s (8 atoms, 1,008 k-points) to 2.1 min (32 atoms, 48 k-points, cell with vacuum) on 16 vCPUs, summing to 6.7 min.", "Together these used 4.3 vCPU-hours.", "These runs were for 3 cuts of its faces together."]}}